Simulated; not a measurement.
{"material": "amorphous SiO₂/largely crystalline HfO₂ with an oxide layer of 75% Ge and 25% Dy", "family": "dipole layers between amorphous silica and largely crystalline hafnia", "design": {"dopant": "Dy", "codopant": "Ge", "share": 75}, "added_cations_1e14_per_cm2": {"Dy": 1.81, "Ge": 5.44}, "method": "Learned potentials made this structure. NEP89 quenched the two films, and PET-MAD relaxed them, and then, with every mass set to 25 u, melted the middle of the stack at 5000 K, held it at 3200 K for 4.5 ps, cooled it to 1400 K in 9 ps and then to 100 K, and relaxed it. r²SCAN in our DFT code at 500 eV (PAW, Γ point, dipole correction) then relaxed it for up to 12 steps, towards 0.12 eV/Å. Atoms tagged 0 stayed where the potentials put them, and those tagged 2 moved as one body. The undoped stacks' and crystalline oxides' values were calculated beforehand in our DFT code, with the same PAW files. A threshold shift is the vacuum step of a blank, which is the same stack with a layer of HfO₂, less this stack's. The learned potential is poor for open 4f shells, so it melted Y in place of Dy, and only the DFT relaxation tells the two apart. There Dy is trivalent, with its 4f electrons held in the core, so their levels are left out of the gap.", "check_against_measurements": "This method missed its check: for six elements, differences between mean shifts were 0.32 V off, where 0.25 was allowed and predicting no change gives 0.44. That supports a large change's direction, and not its size. The other quantities are unchecked. Measured with Dy alone, in other stacks: about −0.25 V from a 1 nm cap, of which an unknown share reached the interface (Van Elshocht et al., Journal of Vacuum Science and Technology B 27, 209, 2009). No measured shift was compared for Ge.", "limits": "There is no silicon channel, gate metal or fixed charge, and the layer was put at the interface by hand. The potentials have no explicit long-range electrostatics. PET-MAD's energies favour large dipoles more than r²SCAN's do, so it probably exaggerates differences between layers. The slab's free faces can set its gap. The melt's height is fixed by an assumed volume for each oxide, which the added thickness mostly repeats.", "note": "This is one small glass. Its step scatters from glass to glass by 0.6 to 1.2 V, depending on the layer, so only the mean of many is a prediction. A state's shares are as our DFT code divides it among the atoms, and another division would give other shares.", "caution": "Some of these results are doubtful; see the notes after them.", "zero_of_the_shifts": "The blank only adds HfO₂ to HfO₂, which should shift nothing, yet its vacuum step lies 0.26 ± 0.05 V from that of the stack with no layer, for an unknown cause. So the zero of these shifts is unsure by about that much, and those from the blank were mostly more negative than the measured ones. This layer's mean shift is negative from the blank and positive from the stack with no layer, so the calculation doesn't show which way it moves a threshold.", "threshold_shift_of_all_cells_V": {"mean": -0.14, "standard_error": 0.072, "cells": 127, "mean_from_the_stack_with_no_layer": 0.128}, "r2SCAN": {"vacuum_step_hafnia_less_silica_eV": -0.528, "slab_gap_eV": 3.359, "highest_filled_state_shares": {"Si": 0.0, "O": 0.94, "Hf": 0.06, "Ge": 0.0, "Dy": 0.0}, "lowest_empty_state_shares": {"Si": 0.05, "O": 0.6, "Hf": 0.06, "Ge": 0.28, "Dy": 0.01}, "threshold_shift_V": -0.632, "largest_force_left_eV_per_angstrom": 0.354, "dopants": {"Dy": {"effective_coordination_number": 4.62, "oxygen_bond_angstrom": 2.258, "share_of_its_oxygens_on_Si": 0.4, "share_of_its_oxygens_on_Hf": 0.4}, "Ge": {"effective_coordination_number": 4.02, "oxygen_bond_angstrom": 1.76, "share_of_its_oxygens_on_Si": 0.48, "share_of_its_oxygens_on_Hf": 0.33}}, "Si_O_Si_bridges": 41, "oxygens_on_one_Si": 14, "O_O_bonds": 0}, "structure_from_the_learned_potentials": {"cell_angstrom": [10.5, 10.5, 30.0], "elements": "Si Si O O Si O Si O Si Si O O O O O O Si O O Si O O Si O O O O O Si O O O O Si O O Si Si O O Si O Si Si O O Si Si O O O O O O Si O O O O O O O Si O O Si O Si Si O O Si O O O O O O Hf O Hf O O O Hf O O O O O O O Hf O O Hf O O O Hf O Hf Hf Hf Hf O Hf O Hf Hf O Hf O O O O O Hf O O Hf Hf O O Hf Hf O O O O O O O O O Hf Hf O O O Hf O Hf Hf Ge Ge O O O O O Dy Ge O O Dy Ge O O O O O Ge O O O Ge", "tags": "01010000111000011101111001001111111001100001110001010110001110011110111022211112211121111122122211112122122121122121211221212111121112221121111211111111111111111111111", "positions_angstrom": [[4.026, 0.804, 6.418], [8.306, 2.225, 12.569], [7.85, 9.579, 5.572], [6.718, 7.546, 10.074], [6.425, 9.243, 6.33], [7.815, 1.216, 8.786], [9.622, 6.257, 6.247], [5.628, 2.714, 9.065], [7.536, 4.932, 13.298], [2.441, 1.826, 11.62], [0.028, 5.144, 12.411], [0.784, 2.546, 5.727], [5.471, 4.987, 5.778], [0.204, 5.222, 5.547], [9.85, 6.064, 7.866], [4.253, 7.361, 8.933], [6.728, 1.799, 9.852], [2.656, 7.296, 11.105], [6.724, 6.075, 7.839], [5.763, 6.658, 9.103], [10.147, 4.659, 9.993], [3.675, 3.863, 10.602], [0.476, 3.644, 12.865], [9.876, 7.841, 5.9], [8.093, 5.905, 5.738], [3.887, 9.629, 11.203], [2.8, 4.302, 5.666], [1.184, 4.244, 7.74], [8.069, 8.069, 10.784], [5.958, 0.497, 10.472], [1.621, 6.464, 9.03], [2.086, 1.466, 10.056], [9.874, 2.542, 12.389], [4.671, 4.017, 9.392], [5.532, 5.307, 9.996], [3.598, 0.368, 7.952], [8.024, 10.09, 8.696], [9.473, 5.494, 11.23], [7.833, 8.435, 12.337], [4.524, 2.376, 6.262], [1.084, 0.961, 6.03], [5.212, 10.276, 5.946], [9.383, 9.387, 6.142], [2.137, 4.25, 15.185], [7.97, 5.062, 11.704], [1.811, 3.236, 12.051], [1.238, 4.073, 6.128], [2.177, 0.593, 8.74], [4.113, 4.438, 7.919], [1.708, 0.725, 12.594], [6.049, 7.687, 5.931], [6.022, 5.224, 13.763], [2.629, 0.649, 5.55], [8.419, 9.492, 10.123], [2.034, 0.12, 14.074], [6.734, 9.429, 7.932], [9.28, 9.691, 7.747], [1.032, 0.646, 7.618], [7.502, 2.391, 11.155], [4.045, 1.639, 11.914], [2.137, 9.242, 9.172], [10.432, 10.447, 5.449], [4.257, 4.004, 6.362], [5.591, 10.213, 13.017], [7.777, 3.344, 13.613], [2.642, 7.7, 9.448], [1.859, 5.619, 15.986], [0.467, 5.274, 8.76], [4.892, 0.294, 11.65], [9.323, 7.041, 10.758], [2.641, 9.097, 13.752], [6.55, 6.152, 6.245], [5.477, 9.752, 23.739], [7.943, 8.333, 22.397], [2.927, 9.876, 23.852], [9.488, 2.63, 19.381], [0.695, 0.015, 14.959], [0.197, 1.175, 21.811], [2.664, 2.995, 18.36], [10.45, 9.903, 23.895], [9.779, 1.329, 23.542], [4.405, 6.678, 16.206], [0.178, 8.279, 21.835], [2.022, 7.982, 18.406], [9.546, 4.666, 23.41], [1.619, 4.772, 18.396], [5.253, 3.157, 15.595], [6.817, 6.476, 20.19], [1.509, 1.332, 18.193], [0.204, 4.586, 21.791], [3.038, 6.533, 23.78], [7.967, 4.481, 22.226], [5.403, 1.256, 19.645], [0.542, 2.992, 23.689], [8.412, 6.358, 23.87], [6.698, 9.937, 22.169], [4.101, 4.559, 17.734], [9.462, 9.95, 19.892], [5.415, 8.192, 21.672], [2.83, 6.304, 17.608], [5.506, 1.277, 21.934], [5.251, 8.319, 19.642], [4.182, 8.215, 23.291], [1.872, 2.988, 22.163], [7.682, 6.681, 18.335], [2.695, 8.242, 21.876], [1.583, 9.939, 22.246], [7.333, 6.377, 16.242], [4.234, 1.029, 23.543], [0.099, 0.988, 19.71], [4.138, 10.001, 19.371], [9.604, 8.008, 23.447], [0.352, 6.418, 23.751], [6.464, 10.079, 20.231], [2.772, 4.78, 21.936], [8.951, 4.994, 18.734], [5.759, 1.719, 24.551], [5.19, 4.734, 19.673], [6.869, 1.262, 18.225], [8.629, 2.938, 24.251], [6.908, 6.307, 22.353], [0.142, 4.584, 19.724], [8.018, 0.848, 22.822], [4.065, 2.962, 19.842], [4.301, 4.916, 23.445], [5.533, 5.021, 16.131], [6.5, 4.853, 17.982], [3.3, 0.945, 14.668], [6.363, 8.173, 18.063], [3.458, 2.993, 23.614], [9.724, 8.146, 15.369], [7.944, 2.738, 16.485], [7.039, 8.676, 14.718], [5.53, 6.745, 23.727], [2.712, 1.124, 22.022], [1.665, 6.443, 22.182], [7.866, 3.25, 18.437], [1.537, 9.979, 20.135], [5.99, 4.272, 24.231], [5.332, 4.993, 21.727], [2.536, 10.03, 18.1], [2.626, 3.019, 16.189], [0.206, 8.354, 19.494], [6.819, 2.786, 23.312], [4.243, 1.78, 15.914], [7.245, 1.128, 16.49], [3.317, 9.398, 16.47], [4.483, 7.382, 13.115], [9.361, 7.589, 18.318], [8.167, 0.713, 13.194], [8.535, 0.01, 16.11], [4.189, 5.221, 12.352], [7.255, 9.746, 13.306], [0.786, 3.669, 14.437], [8.536, 6.052, 13.946], [4.702, 8.624, 15.183], [8.22, 7.329, 15.076], [0.379, 9.708, 17.633], [4.196, 6.568, 19.34], [4.06, 1.445, 17.675], [0.753, 6.462, 20.249], [5.763, 0.572, 15.694], [3.348, 8.377, 12.287], [3.267, 4.554, 14.073], [6.543, 3.088, 19.943], [1.411, 2.931, 20.148], [10.092, 9.725, 16.101]]}, "structure_after_r2SCAN": {"cell_angstrom": [10.5, 10.5, 30.0], "elements": "Si Si O O Si O Si O Si Si O O O O O O Si O O Si O O Si O O O O O Si O O O O Si O O Si Si O O Si O Si Si O O Si Si O O O O O O Si O O O O O O O Si O O Si O Si Si O O Si O O O O O O Hf O Hf O O O Hf O O O O O O O Hf O O Hf O O O Hf O Hf Hf Hf Hf O Hf O Hf Hf O Hf O O O O O Hf O O Hf Hf O O Hf Hf O O O O O O O O O Hf Hf O O O Hf O Hf Hf Ge Ge O O O O O Dy Ge O O Dy Ge O O O O O Ge O O O Ge", "tags": "01010000111000011101111001001111111001100001110001010110001110011110111022211112211121111122122211112122122121122121211221212111121112221121111211111111111111111111111", "positions_angstrom": [[4.026, 0.804, 6.418], [8.278, 2.098, 12.532], [7.85, 9.579, 5.572], [6.674, 7.549, 10.061], [6.425, 9.243, 6.33], [7.815, 1.216, 8.786], [9.622, 6.257, 6.247], [5.628, 2.714, 9.065], [7.348, 4.743, 13.179], [2.323, 1.794, 11.613], [-0.06, 5.123, 12.398], [0.784, 2.546, 5.727], [5.471, 4.987, 5.778], [0.204, 5.222, 5.547], [9.85, 6.064, 7.866], [4.235, 7.346, 8.922], [6.658, 1.725, 9.83], [2.688, 7.224, 11.127], [6.724, 6.075, 7.839], [5.742, 6.642, 9.1], [10.132, 4.64, 9.976], [3.652, 3.864, 10.58], [0.369, 3.601, 12.767], [9.876, 7.841, 5.9], [8.093, 5.905, 5.738], [3.927, 9.49, 11.388], [2.8, 4.302, 5.666], [1.184, 4.244, 7.74], [8.015, 8.054, 10.783], [5.776, 0.448, 10.338], [1.606, 6.47, 9.044], [2.004, 1.483, 10.034], [9.803, 2.526, 12.198], [4.676, 4.015, 9.392], [5.534, 5.292, 9.977], [3.598, 0.368, 7.952], [8.024, 10.09, 8.696], [9.386, 5.442, 11.199], [7.75, 8.404, 12.329], [4.524, 2.376, 6.262], [1.084, 0.961, 6.03], [5.212, 10.276, 5.946], [9.383, 9.387, 6.142], [1.862, 4.071, 15.245], [7.901, 4.929, 11.628], [1.806, 3.272, 12.061], [1.238, 4.073, 6.128], [2.177, 0.593, 8.74], [4.113, 4.438, 7.919], [1.477, 0.758, 12.541], [6.049, 7.687, 5.931], [5.777, 4.908, 13.527], [2.629, 0.649, 5.55], [8.388, 9.476, 10.125], [1.709, 0.005, 13.985], [6.734, 9.429, 7.932], [9.28, 9.691, 7.747], [1.032, 0.646, 7.618], [7.38, 2.235, 11.184], [3.906, 1.574, 11.886], [2.168, 9.251, 9.228], [10.432, 10.447, 5.449], [4.257, 4.004, 6.362], [5.67, 10.504, 12.985], [7.747, 3.21, 13.582], [2.652, 7.686, 9.489], [1.413, 5.425, 15.968], [0.467, 5.274, 8.76], [4.832, 0.276, 11.638], [9.24, 6.994, 10.765], [2.098, 8.961, 13.575], [6.55, 6.152, 6.245], [4.932, 9.613, 23.669], [7.398, 8.194, 22.327], [2.382, 9.737, 23.782], [8.973, 2.542, 19.338], [0.361, -0.055, 14.887], [-0.353, 1.034, 21.744], [2.165, 2.824, 18.344], [9.905, 9.764, 23.826], [9.234, 1.19, 23.473], [3.926, 6.493, 16.337], [-0.373, 8.131, 21.762], [1.535, 7.845, 18.34], [9.001, 4.528, 23.34], [1.103, 4.591, 18.352], [4.957, 2.841, 15.76], [6.308, 6.422, 20.081], [1.017, 1.168, 18.138], [-0.334, 4.471, 21.719], [2.494, 6.394, 23.71], [7.422, 4.342, 22.156], [4.913, 1.101, 19.573], [-0.002, 2.853, 23.619], [7.867, 6.22, 23.8], [6.154, 9.798, 22.1], [3.591, 4.359, 17.71], [8.938, 9.841, 19.747], [4.876, 8.046, 21.621], [2.332, 6.138, 17.625], [4.962, 1.138, 21.864], [4.706, 8.156, 19.608], [3.637, 8.076, 23.221], [1.327, 2.849, 22.094], [7.137, 6.543, 18.212], [2.15, 8.103, 21.807], [1.038, 9.8, 22.176], [6.754, 6.393, 16.069], [3.689, 0.89, 23.473], [-0.417, 0.877, 19.646], [3.586, 9.813, 19.383], [9.059, 7.869, 23.378], [-0.193, 6.28, 23.682], [5.939, 9.908, 20.145], [2.227, 4.642, 21.866], [8.429, 4.906, 18.648], [5.215, 1.58, 24.481], [4.674, 4.553, 19.585], [6.444, 1.126, 18.19], [8.084, 2.8, 24.182], [6.363, 6.168, 22.283], [-0.389, 4.452, 19.659], [7.473, 0.71, 22.752], [3.545, 2.803, 19.838], [3.756, 4.777, 23.375], [4.941, 4.801, 15.954], [5.99, 4.722, 17.839], [2.988, 0.813, 14.6], [5.736, 8.058, 17.9], [2.913, 2.854, 23.544], [9.388, 8.002, 15.254], [7.65, 2.538, 16.446], [6.781, 8.608, 14.594], [4.986, 6.606, 23.657], [2.167, 0.985, 21.952], [1.12, 6.304, 22.112], [7.374, 3.152, 18.343], [0.985, 9.837, 20.065], [5.445, 4.133, 24.161], [4.806, 4.853, 21.644], [2.055, 9.87, 18.032], [2.23, 2.789, 16.207], [-0.327, 8.231, 19.39], [6.274, 2.647, 23.242], [3.888, 1.482, 15.959], [6.892, 0.967, 16.477], [3.028, 9.329, 16.454], [4.24, 7.237, 13.342], [8.784, 7.5, 18.212], [8.282, 0.59, 13.16], [8.158, -0.144, 15.996], [3.876, 5.139, 12.413], [7.188, 9.736, 13.281], [0.626, 3.517, 14.333], [8.239, 5.883, 13.927], [4.789, 8.391, 15.8], [7.869, 7.206, 14.964], [-0.048, 9.521, 17.514], [3.668, 6.394, 19.338], [3.62, 1.256, 17.727], [0.22, 6.34, 20.144], [5.387, 0.29, 15.81], [3.222, 8.288, 12.44], [3.253, 4.448, 14.422], [6.025, 2.952, 19.835], [0.879, 2.785, 20.091], [9.736, 9.595, 15.957]]}, "notes_on_the_results": {"known_limit": "Where our DFT code holds a lanthanide's 4f shell in the core, it uses pslibrary's PAW files with an added f projector. That projector was set by agreement with VASP, so a repeat in VASP isn't wholly independent. "}, "run_times": ["melt and quench of 2 cells with the learned potential PET-MAD, 64 runs (167 atoms): 2,056 to 4,812 s each on 4 vCPUs (AMD EPYC, Intel Xeon).", "r²SCAN relaxation in our DFT code, 127 runs (167 atoms): 103 to 2,742 s each on 16 vCPUs (AMD EPYC, Intel Xeon).", "HSE06 single point in our DFT code, 4 runs (167 atoms): 572 to 2,752 s each on 16 vCPUs (AMD EPYC, Intel Xeon)."]}